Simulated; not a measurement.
{"film": "amorphous Ga–Zn oxide (Ga:Zn = 5:1)", "defect": "one H in an oxygen vacancy", "method": "Plane-wave PAW DFT in VASP 6.6.1, with the potentials In_d, Ga_d_GW, Zn, O and H, at 450 eV, in a periodic amorphous cell of about 72 metal atoms, made self-consistent at the one k-point (¼, ¼, ¼). Each run begins with a rough one in PBEsol, which in a charged cell gives a BRMIX warning, as it starts from neutral atoms. Every run is a single point at a structure that r²SCAN relaxed in our DFT code, in a cell that a learned potential had quenched. A defect's structure is a minimum from a search about one site. It needn't be the lowest there, nor its charge the stable one. The cell has one defect for about 100 O, and a uniform background cancels any charge. Its O are matched to the perfect film's by the least movement, which also names any vacant site, and a distance from the defect is from the nearest of that site and its H. r²SCAN and LAK are meta-GGAs, and HSE06 is a screened hybrid. A hyperfine coupling, as ESR or ENDOR sees it, is between the cell's one unpaired electron and a nucleus, with the atoms at rest, scalar relativity and no spin–orbit coupling. It has an isotropic (Fermi contact) part and a dipolar one, and its principal values include both. The core's polarisation is included for O, and left out for the metals. The nuclear g-factors are 5.586 for ¹H, −0.758 for ¹⁷O, 1.231 for ¹¹⁵In, 1.344 for ⁶⁹Ga and 0.350 for ⁶⁷Zn, from PySCF's table. An atom's spin is that within its own sphere, so the atoms' spins add up to less than one, and H's small sphere holds only about 37% of a neutral H atom's. The spread is the share of the atoms over which the spin lies, by the participation ratio of their spins' sizes. The pattern's standard deviation is that in field of all the ESR lines together, resolved splittings included, from the couplings of all the cell's In, Ga and H, taken as those isotopes, over all directions, at a g of 2 and in a much greater field. It isn't one line's width, and where one nucleus gives most of it, ESR may see separate lines. In, Ga and Zn count as bonded to O within 2.65, 2.35 and 2.5 Å, and to H within 2.45, 2.2 and 2.25, and H to O within 1.3.", "film's_making": "The film is modelled by 8 cubic, periodic and stoichiometric cells of 174 atoms, with no surface and no hydrogen of their own. A learned potential cooled each from a melt, at 10 K/ps from 1,900 to 700 K, at no pressure. r²SCAN relaxed the cells to zero pressure, though a cube keeps a shear stress of about 1 GPa, and aged them: it put a vacancy (neutral, and +2) or a proton at each O, or a hydride beside each metal atom, relaxed, undid that and relaxed again, and kept any form that was over 0.04 eV lower with no O–O or metal–metal bond. A wider search can still find lower ones. A sputtered or ALD film isn't made so, and its structure may differ.", "known_errors": "Such a form is almost never the stable one, and many sites have none. Of about 2,100, 99% lay over the mean of the two neighbouring charges in HSE06, and a neutral H atom by 1.7 to 3.2 eV. In eight small radicals in r²SCAN, each element's largest principal values were on average within 3% of those of PySCF with all electrons. In another, whose spin lies in a p orbital of O, r²SCAN's isotropic part there was 50% too large, and HSE06's 4%. At a Zn with spin in its d shell, the core's term that is left out can exceed the isotropic coupling. In six defects' cells in r²SCAN, four k-points moved the largest isotropic coupling by at most 3%, though in three the gap closed, so a larger cell, which wasn't tried, might not hold the electron so. LAK's and HSE06's values are at r²SCAN's structure, and would differ at their own. No second code has repeated a film.", "lab_check": "Against the largest principal values at ten nuclei, of interstitial Zn in ZnSe, H in CaF₂, muonium in MgO and the radicals ZnH, GaO and InO, HSE06's median miss was 5%, with eight within 30%, which passes our bars of 15% and three quarters. r²SCAN's was 5%, and LAK's 6%. But the only Ga and In among them, in GaO and InO, were 46 and 68% too small in HSE06, 30 and 44% in r²SCAN, and 10 and 12% in LAK. We found no measured coupling of a vacancy, or in a film.", "series": "Hyperfine couplings: single H atoms in oxygen vacancies in amorphous Ga–Zn oxide (Ga:Zn = 5:1)", "cell": {"name": "cell 5, site 133, from a later search", "atoms_with_no_defect": "Ga60 Zn12 O102", "side_Å": 12.83, "film's_density_g/cm³": 5.2}, "charge": "0", "hydrogen_is": "H on metal", "metals_about_the_vacant_site_in_the_perfect_film": "Ga2Zn", "atoms_within_4_Å_of_the_defect_or_described_below,_by_their_numbers_in_this_cell,_xyz_in_Å": "the vacant site: 0.40 0.10 -0.32; H 173: 0.00 0.00 0.00; Ga 56: -0.15 1.68 0.27; Zn 69: -0.38 -1.65 0.40; Ga 4: 1.38 -1.13 -1.88; O 97: -0.17 -0.42 -2.61; O 159: 1.84 1.49 1.16; Ga 11: -0.43 1.40 -2.37; O 162: -1.12 1.44 1.86; O 116: 1.08 -2.45 -0.67; O 96: 2.93 -0.28 -1.19; O 111: -1.66 1.99 -1.07; Ga 43: 3.07 0.23 0.61; O 155: -0.15 -1.97 2.25; O 121: -2.18 -2.06 -0.17; O 123: 2.78 -1.23 1.65; O 91: 0.54 3.48 0.17; Ga 17: 2.38 3.12 0.35; Ga 36: 1.52 -1.74 2.90; Ga 20: -2.98 1.53 1.66; Ga 46: -3.67 -1.06 -0.50; Ga 41: -3.23 3.06 -0.97", "about_this_form": ["In r²SCAN this form's highest filled level lies over the conduction edge or within 0.3 eV of it, so in a larger cell the band may take its electrons."], "electrons": "one more than O²⁻, OH⁻, H⁻ and H₂ need", "spin's_spread": {"r²SCAN": 0.043, "LAK": 0.042, "HSE06": 0.039}, "atom_with_the_most_spin_in_its_sphere": {"r²SCAN": "Ga 11", "LAK": "Ga 11", "HSE06": "Ga 11"}, "nuclei,_which_are_any_H_and_the_atoms_with_the_most_spin_or_contact_density": [{"nucleus": "¹H of atom 173", "neighbours_(and_how_many_O_each_metal_has)": "Ga at 1.71 Å (4 O), Zn at 1.74 Å (3 O); nearest O at 2.61 and 2.64 Å", "spin_in_s,_p_and_d": {"r²SCAN": "0.028 0.001 0.000", "LAK": "0.025 0.001 0.000", "HSE06": "0.026 0.001 0.000"}, "isotropic_coupling_MHz": {"r²SCAN": 112, "LAK": 99, "HSE06": 101}, "principal_values_MHz": {"r²SCAN": [107, 108, 121], "LAK": [94, 95, 108], "HSE06": [96, 97, 111]}}, {"nucleus": "⁶⁹Ga of atom 11", "neighbours": "O at 1.82, 1.86 and 1.88 Å; nearest metal Ga at 2.67 Å", "from_the_defect_Å": 2.57, "in_the_perfect_film": "O at 1.81, 1.85, 1.88 and 1.92 Å; nearest metal Ga at 3.06 Å", "moved_from_there_Å": 0.96, "spin_in_s,_p_and_d": {"r²SCAN": "0.089 0.084 0.016", "LAK": "0.091 0.086 0.015", "HSE06": "0.092 0.087 0.018"}, "isotropic_coupling_MHz": {"r²SCAN": 1777, "LAK": 1791, "HSE06": 1795}, "principal_values_MHz": {"r²SCAN": [1716, 1718, 1896], "LAK": [1725, 1727, 1920], "HSE06": [1732, 1734, 1920]}}, {"nucleus": "¹⁷O of atom 111", "neighbours_(and_how_many_O_each_metal_has)": "Ga at 1.88 Å (3 O), Ga at 1.91 Å (4 O), Ga at 2.04 Å (4 O)", "from_the_defect_Å": 2.8, "in_the_perfect_film": "Ga at 1.88 Å (4 O), Ga at 1.95 Å (4 O), Ga at 1.96 Å (4 O)", "moved_from_there_Å": 0.19, "spin_in_s,_p_and_d": {"r²SCAN": "0.014 0.066 0.000", "LAK": "0.014 0.069 0.000", "HSE06": "0.015 0.065 0.000"}, "isotropic_coupling_MHz": {"r²SCAN": -131, "LAK": -129, "HSE06": -134}, "principal_values_MHz": {"r²SCAN": [-117, -117, -158], "LAK": [-116, -116, -155], "HSE06": [-120, -120, -162]}}, {"nucleus": "⁶⁹Ga of atom 56", "neighbours": "O at 1.88, 1.93, 2.04 and 2.19 Å; H at 1.71 Å; nearest metal Ga at 2.67 Å", "from_the_defect_Å": 1.71, "in_the_perfect_film": "O at 1.81, 1.88, 1.89 and 1.96 Å; nearest metal Ga at 3.03 Å", "moved_from_there_Å": 0.19, "spin_in_s,_p_and_d": {"r²SCAN": "0.020 0.021 0.013", "LAK": "0.019 0.021 0.013", "HSE06": "0.022 0.024 0.014"}, "isotropic_coupling_MHz": {"r²SCAN": 399, "LAK": 371, "HSE06": 427}, "principal_values_MHz": {"r²SCAN": [377, 378, 443], "LAK": [347, 348, 419], "HSE06": [403, 404, 474]}}, {"nucleus": "¹⁷O of atom 97", "neighbours_(and_how_many_O_each_metal_has)": "Ga at 1.84 Å (4 O), Ga at 1.86 Å (3 O), Zn at 2.00 Å (4 O)", "from_the_defect_Å": 2.42, "in_the_perfect_film": "Ga at 1.81 Å (4 O), Ga at 1.91 Å (5 O), Zn at 1.96 Å (4 O)", "moved_from_there_Å": 0.29, "spin_in_s,_p_and_d": {"r²SCAN": "0.005 0.045 0.000", "LAK": "0.005 0.048 0.000", "HSE06": "0.005 0.044 0.000"}, "isotropic_coupling_MHz": {"r²SCAN": -45.8, "LAK": -47.3, "HSE06": -44.3}, "principal_values_MHz": {"r²SCAN": [-36.2, -36.5, -64.7], "LAK": [-38.1, -38.3, -65.4], "HSE06": [-34.7, -35.1, -63.2]}}, {"nucleus": "⁶⁷Zn of atom 69", "neighbours": "O at 1.89, 1.93 and 1.98 Å; H at 1.74 Å; nearest metal Ga at 2.93 Å", "from_the_defect_Å": 1.74, "in_the_perfect_film": "O at 1.89, 1.96, 2.02 and 2.02 Å; nearest metal Ga at 2.75 Å", "moved_from_there_Å": 0.08, "spin_in_s,_p_and_d": {"r²SCAN": "0.011 0.017 0.007", "LAK": "0.010 0.016 0.006", "HSE06": "0.011 0.016 0.005"}, "isotropic_coupling_MHz": {"r²SCAN": 47.5, "LAK": 44.1, "HSE06": 47.3}, "principal_values_MHz": {"r²SCAN": [43.6, 44.0, 54.8], "LAK": [40.4, 40.7, 51.2], "HSE06": [43.7, 44.0, 54.1]}}, {"nucleus": "⁶⁹Ga of atom 41", "neighbours": "O at 1.87, 1.87, 1.88 and 1.91 Å; nearest metal Ga at 3.06 Å", "from_the_defect_Å": 4.56, "in_the_perfect_film": "O at 1.85, 1.85, 1.87 and 1.95 Å; nearest metal Ga at 3.04 Å", "moved_from_there_Å": 0.02, "spin_in_s,_p_and_d": {"r²SCAN": "0.012 0.007 0.002", "LAK": "0.011 0.006 0.002", "HSE06": "0.011 0.007 0.002"}, "isotropic_coupling_MHz": {"r²SCAN": 245, "LAK": 214, "HSE06": 206}, "principal_values_MHz": {"r²SCAN": [239, 240, 255], "LAK": [208, 209, 225], "HSE06": [200, 201, 217]}}], "ESR_pattern's_standard_deviation_mT": {"whole": {"r²SCAN": 73.6, "LAK": 73.7, "HSE06": 74.3}, "without_the_nucleus_that_adds_most": {"r²SCAN": 19.2, "LAK": 17.5, "HSE06": 19.3}}, "run_times": ["r²SCAN single point with spin, and hyperfine couplings, in VASP (174 atoms): 1,362 s on 16 vCPUs (Intel Xeon).", "LAK single point with spin, and hyperfine couplings, in VASP (174 atoms): 1,547 s on 16 vCPUs (Intel Xeon).", "HSE06 single point with spin, and hyperfine couplings, in VASP (174 atoms): 4,119 s on 32 vCPUs (AMD EPYC)."]}